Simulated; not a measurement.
{"formula": "CsC4O2N2H3S", "space_group": "C2/m", "property": "electric field gradients and quadrupole couplings", "method": {"name": "r²SCAN", "program": "dft", "known_error": "In our tests on 74 crystals, 83 quadrupole couplings of various elements lay typically 10% from the measured ones, and within 25% four times in five, though small ones can be far off."}, "notes": ["The gradients are for atoms at rest. Vzz is the tensor's principal value of largest size. A coupling is the size of eQVzz/h, for the isotope's tabulated quadrupole moment Q (Stone, IAEA, INDC(NDS)-0833, 2021). A site's number counts its element's sites in the structure's order.", "Our tests had no ²H, and no ¹⁴N in a molecule. Where water or a CH₃, NH₃ or NH₄ group turns, a measured coupling is an average, and can be far smaller.", "The remaining notes are on the crystal's structure and ground state.", "The gap in r²SCAN is typically 20 to 30% too narrow, by our tests."], "caution": "Some of these results are doubtful; see the notes after them.", "structure": {"cell": {"a": 8.12, "b": 11.847, "c": 7.777, "beta": 101.13}, "sites": [["Cs", "4g", 0, 0.2455, 0], ["C", "4i", 0.1838, 0, 0.7113], ["C", "4i", 0.2672, 0, 0.3798], ["C", "8j", 0.2091, 0.1027, 0.6321], ["O", "8j", 0.1992, 0.1991, 0.6975], ["N", "8j", 0.25, 0.0968, 0.4656], ["H", "4i", 0.1527, 0, 0.8401], ["H", "8j", 0.2311, 0.3277, 0.5946], ["S", "4i", 0.3063, 0, 0.1738]], "relaxed_in": "r²SCAN", "starting_structure": "a measured one from the Crystallography Open Database"}, "values": {"sites": {"Cs": {"Vzz_1e21_V_per_m2": -5.73, "asymmetry": 0.78, "isotope": "133Cs", "quadrupole_coupling_size_MHz": 0.475, "highest_NQR_line_MHz": 0.095}, "C1": {"Vzz_1e21_V_per_m2": -0.37, "asymmetry": 0.45}, "C2": {"Vzz_1e21_V_per_m2": 2.58, "asymmetry": 0.61}, "C3": {"Vzz_1e21_V_per_m2": -3.13, "asymmetry": 0.77}, "O": {"Vzz_1e21_V_per_m2": -12.2, "asymmetry": 0.91, "isotope": "17O", "quadrupole_coupling_size_MHz": 7.56, "highest_NQR_line_MHz": 2.03}, "N": {"Vzz_1e21_V_per_m2": -5.45, "asymmetry": 0.62, "Vzz_axis": "at 89° to the line to its nearest atom, an H", "isotope": "14N", "quadrupole_coupling_size_MHz": 2.69, "highest_NQR_line_MHz": 2.44}, "H1": {"Vzz_1e21_V_per_m2": 2.97, "asymmetry": 0.12, "isotope": "2H", "quadrupole_coupling_size_MHz": 0.205, "highest_NQR_line_MHz": 0.16}, "H2": {"Vzz_1e21_V_per_m2": 2.51, "asymmetry": 0.21, "isotope": "2H", "quadrupole_coupling_size_MHz": 0.174, "highest_NQR_line_MHz": 0.139}, "S": {"Vzz_1e21_V_per_m2": 21.6, "asymmetry": 0.59, "isotope": "33S", "quadrupole_coupling_size_MHz": 36.3, "highest_NQR_line_MHz": 19.2}}}, "ground_state": {"method": "r²SCAN", "program": "dft", "energy_above_hull_meV_per_atom": 74, "magnetic_order": "none"}, "notes_on_the_results": {"notes": ["By Löwdin's projections, N's p orbital along the axis of Vzz holds 1.53 electrons, and the two across it 1.25 each on average. These counts move charge from anions to cations, so they compare only between sites with like neighbours, and to about 0.03 electron. In our tests such counts followed large changes of a gradient, but not always those of about 10%.", "Where the asymmetry is near 1, Vzz's sign and axis say little."]}, "run_times": {"this_property": ["r²SCAN single point with electric field gradients (26 atoms, 135 k-points): 9 s on 16 vCPUs (AMD EPYC).", "r²SCAN single point (26 atoms, 135 k-points): 14 s on 16 vCPUs (AMD EPYC).", "Together these used 6.1 vCPU-minutes."]}}